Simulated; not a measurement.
{"formula": "MgPt2RhO6", "space_group": "Cmmm", "property": "magnetic ordering temperature, exchange couplings and magnons", "method": {"name": "r²SCAN linear response, with a classical Monte Carlo", "program": "The DFT code and UppASD 6.0.2"}, "notes": ["These values belong to the calculated collinear order, which may well not be the real one, and another order would have others.", "The spins are turned slightly, with all the electrons free to relax, and the energy is mapped on E = −Σ J e·e over pairs of unit vectors, so a positive J favours parallel spins.", "The model leaves out anisotropy, which can hold a collinear order against a small gain.", "The Curie–Weiss temperature is much rougher than an ordering temperature, and can have the wrong sign where couplings compete.", "A coupling's neighbours are the number of such pairs that an atom of its first site has, on average.", "The values leave out spin–orbit coupling.", "The remaining notes are on the crystal's structure and ground state.", "Without a U, r²SCAN can turn an insulating oxide or halide with moments into a metal.", "r²SCAN can give a metal moments that are too large, or that the real one lacks, and can choose the wrong order."], "caution": "Some of these results are doubtful; see the notes after them.", "values": {"curie_temperature_K": null, "mean_field_temperature_K": null, "curie_weiss_temperature_K": 18, "model_keeps_the_order": false, "magnon_bandwidth_meV": null, "mean_spins_with_what_they_induce_μB": {"Rh": 0.38}, "chief_couplings": [{"pair": "Rh–Rh", "distance_Å": 3.14, "neighbours": 2, "J_meV": -0.83}, {"pair": "Rh–Rh", "distance_Å": 6.28, "neighbours": 2, "J_meV": -1.02}, {"pair": "Rh–Rh", "distance_Å": 6.88, "neighbours": 8, "J_meV": 0.32}, {"pair": "Rh–Rh", "distance_Å": 7.08, "neighbours": 2, "J_meV": 0.65}, {"pair": "Rh–Rh", "distance_Å": 9.41, "neighbours": 2, "J_meV": 2.65}, {"pair": "Rh–Rh", "distance_Å": 15.69, "neighbours": 2, "J_meV": -2.63}, {"pair": "Rh–Rh", "distance_Å": 18.83, "neighbours": 2, "J_meV": 1.29}]}, "structure": {"cell": {"a": 7.076, "b": 9.992, "c": 3.138}, "sites": [["Mg", "2a", 0, 0, 0], ["Pt", "4f", 0.25, 0.25, 0.5], ["Rh", "2b", 0.5, 0, 0], ["O", "4j", 0, 0.1477, 0.5], ["O", "8p", 0.2088, 0.3724, 0]], "relaxed_in": "r²SCAN", "starting_structure": "a calculated one from the Open Quantum Materials Database"}, "ground_state": {"method": "r²SCAN", "program": "dft", "energy_above_hull_meV_per_atom": 64, "magnetic_order": "ferromagnetic", "kind_of_order_is_decided_in_this_method": false}, "notes_on_the_results": {"notes": ["No d or f shell in it has a moment of over 0.25 μB, so the model takes the atoms with the largest moments for its spins. Such moments needn't act as rigid spins, so its temperatures may be far off.", "An oxide or a halide without a gap is often a false metal, whose couplings can be far from the real crystal's.", "In this calculation it is a metal.", "All of one atom's couplings add up to: Rh +4.72 meV. The model fades them out between 12 and 24 Å, and each sum is of the faded ones, though the chief couplings are given whole. Couplings that aren't listed change these sums markedly.", "Cooled in UppASD, the model ends in a spiral or canted state, 3.8 meV per spin below this order. That gain is 61.7% of the cooled state's energy. In that state the Rh–Rh pairs at 6.28 Å that are parallel in this order have a mean cosine of −0.68, and the Rh–Rh pairs at 15.69 Å that are parallel in this order have a mean cosine of −0.88.", "In a classical Monte Carlo (UppASD) the cooled state orders at 24 K, against 43 K in mean field. Since that state isn't the collinear order that was calculated, neither of its temperatures is given as a value. Couplings from small turns may not hold so far from the calculated order, so they suggest only that turning some spins would lower it. In two directions or three the order has next to no stiffness against a slow twist, since its couplings are weak there, or cancel. The Monte Carlo's figure then rests on what little holds the order together, and on the shape of the sample that was simulated, so it isn't given as a value. Whether and where the real crystal orders would also depend on quantum fluctuations and on the anisotropy, which is left out.", "The response is on a k-mesh of 1,024 points, with a smearing of 0.1 eV.", "A metal's distant couplings converge slowly. In our test on 142 metals of up to 16 atoms, by the force theorem, a k-mesh 1.5 times as fine, with the couplings faded out by 36 Å, changed the mean-field temperature by a median 1%. It changed those stiffnesses and magnon speeds that we would give as values by a median 3%, and one in ten by over 14%, and it reversed the order's stability against small turns in 9 of the metals.", "The remaining notes are on the crystal's structure and ground state.", "The magnetic order is undecided, since the lowest states are too close to rank with confidence."]}, "run_times": {"this_property": ["r²SCAN single point (10 atoms, 144 k-points, spin-polarised, light settings): 9 s on 4 vCPUs (Intel Xeon).", "r²SCAN single point with exchange couplings (10 atoms, 1,024 k-points, spin-polarised): 10 min on 8 vCPUs (Intel Xeon).", "UppASD, classical Heisenberg Monte Carlo temperature scan with the model's ground state (1 spin and 252 couplings per cell, supercells of some thousands of spins): 5.5 min on 2 vCPUs (AMD EPYC).", "Together these used 92 vCPU-minutes."]}}